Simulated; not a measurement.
{"subject": "Segregation of B in place of Si to the (101) twin boundary of NiSi (MnP type)", "series": ["Guests in place of Si at the (101) twin boundary of NiSi (MnP type), in which the guest changes", "B in place of Si at the grain boundaries of NiSi (MnP type), in which the boundary changes"], "method": "Plane-wave PAW r²SCAN, at a cutoff of 480 eV, with no spin–orbit coupling, zero-point energy or entropy. The periodic cell has 224 sites and one guest for every 1.01 nm² of the boundary, 10.1 Å from its images. Its size is fixed, and its second boundary, whose atoms are held, is 13.3 Å away. The learned potential PET-MAD proposed forms at the boundary from 50 starts. r²SCAN relaxed 7 of those forms, mostly the likeliest to be lowest. The perfect crystal, in a cell of 96 sites, was searched likewise. Throughout, the perfect crystal included, the guest replaces one Si atom. It may prefer another sort of site, which isn't compared here. The boundary has more symmetry than the whole cell, so some of the forms that were relaxed may be near copies. Only the lowest of any that match is listed. A guest beside a vacancy wasn't tried, and a large one may lie lower there. Relaxations ran to 0.015 eV/Å, looser than the program's default, on 4 k-points with a Gaussian smearing of 0.25 eV. Each energy is a single point on 21 k-points, at a smearing of 0.15 eV, with a search for lower electronic states, extrapolated to no smearing. In those the program solves a few k-points and interpolates to the rest, which isn't its default, and the search's trials take a coarser mesh. The other cells' meshes are about as dense. The other methods are such single points on r²SCAN's lowest structures, scaled to their own volume of NiSi: PBEsol (360 eV, lengths × 0.9978) and RPBE (360 eV, lengths × 1.0162). Neighbours are an element's atoms up to 1.25 times as far as its nearest. A segregation energy is a form's energy less that of the guest's lowest form in the perfect crystal, so a negative one means that the boundary binds it. Whether the guest would dissolve or precipitate isn't tested.", "known_errors": "In our tests on 6 cases in conducting compounds, twice the area moved the lowest segregation energy by 0.03 eV on average (3% of the mean size, and at most 0.05 eV), and the change in the work of separation by 0.02 eV on average (2% of the mean size, and at most 0.03 eV). Harder searches on other potentials found a form over 0.05 eV lower, in the bulk or at the boundary, in 1 of 20 random cases, and on the faces in 1 of 20. The wider cells were of NiAl, RuAl and TiN, the searches were in those, ZrN and TaN, and neither had a silicide or an antisite.", "lab_check": "Too few measurements could be compared to pass or fail our segregation energies in conducting compounds. Against the only one, a loosely measured free energy in NiAl, r²SCAN bound the guest too strongly, by 438% of the measured size.", "clean_boundary": {"method": "r²SCAN", "crystal": "MnP type", "disorientation_deg": 85.01, "energy_J_m2": 0.573, "excess_volume_A": 0.15, "work_of_separation_J_m2": 3.5, "roomiest_hole_radius_A": 2.06, "roomiest_hole_radius_in_the_bulk_A": 1.93, "repeat_in_coincidence_cells": 2, "found_by": "A search of 978 trials on interatomic potentials, ranked by the learned PET-MAD, varied the grains' slide, the boundary's number of atoms and its repeat, at the crystal's composition. r²SCAN relaxed the lowest candidates, and this is the lowest of those that ended soundly, or the simplest that ties with it."}, "in_the_perfect_crystal": [{"form": "in place of Si", "r²SCAN": {"site_without_the_guest": {"neighbours": "6 Ni at a mean 2.34 Å and 4 Si at a mean 2.91 Å", "Voronoi_volume_A3": 12.3}, "guest_to_neighbours_A": {"Ni": [2.07, 2.17, 2.17, 2.25, 2.32, 2.32], "Si": [2.57, 2.57]}, "guest_Voronoi_volume_A3": 10.8, "largest_move_of_the_host_A": 0.22, "guest_Bader_charge_e": -0.17}}], "at_the_boundary": [{"form": "in place of Si, 3.3 Å from the plane (the tightest site)", "r²SCAN": {"site_without_the_guest": {"neighbours": "6 Ni at a mean 2.31 Å and 6 Si at a mean 3.03 Å", "Voronoi_volume_A3": 12.0}, "guest_to_neighbours_A": {"Ni": [2.07, 2.11, 2.12, 2.27, 2.32, 2.32], "Si": [2.54, 2.54]}, "guest_Voronoi_volume_A3": 10.5, "largest_move_of_the_host_A": 0.18, "guest_Bader_charge_e": -0.19, "segregation_energy_eV": -0.17}}, {"form": "in place of Si, 2.6 Å from the plane", "r²SCAN": {"site_without_the_guest": {"neighbours": "6 Ni at a mean 2.32 Å and 5 Si at a mean 2.94 Å", "Voronoi_volume_A3": 12.1}, "guest_to_neighbours_A": {"Ni": [2.07, 2.17, 2.2, 2.22, 2.25, 2.27], "Si": [2.5, 2.57, 3.06]}, "guest_Voronoi_volume_A3": 10.5, "largest_move_of_the_host_A": 0.21, "guest_Bader_charge_e": -0.19, "segregation_energy_eV": -0.03}}, {"form": "off its site, 0.2 Å from the plane, with one Si site left empty 2.7 Å away", "r²SCAN": {"site_without_the_guest": {"neighbours": "5 Ni at a mean 2.34 Å and 5 Si at a mean 2.83 Å", "Voronoi_volume_A3": 13.4}, "guest_off_that_site_A": 2.67, "guest_to_neighbours_A": {"Ni": [2.03, 2.06, 2.12, 2.14, 2.23], "Si": [2.16, 2.18]}, "guest_Voronoi_volume_A3": 9.5, "largest_move_of_the_host_A": 0.31, "guest_Bader_charge_e": -0.6, "segregation_energy_eV": 0.0}}, {"form": "off its site, 0.2 Å from the plane, with one Si site (the roomiest) left empty 1.6 Å away", "r²SCAN": {"site_without_the_guest": {"neighbours": "5 Ni at a mean 2.33 Å and 5 Si at a mean 2.96 Å", "Voronoi_volume_A3": 13.5}, "guest_off_that_site_A": 1.59, "guest_to_neighbours_A": {"Ni": [2.03, 2.06, 2.06, 2.09, 2.09], "Si": [2.61, 2.92, 2.92, 3.24]}, "guest_Voronoi_volume_A3": 11.2, "largest_move_of_the_host_A": 0.38, "guest_Bader_charge_e": -0.12, "segregation_energy_eV": 0.2}}], "lowest_form": {"segregation_energy_eV": {"r²SCAN": -0.17, "PBEsol": -0.19, "RPBE": -0.17}, "agreement": "The methods agree on the sign. In r²SCAN, PBEsol and RPBE the boundary binds the guest. They span 0.02 eV, or 11% of the largest."}, "cohesion": {"method": "The cell is parted at the weakest cut that was found for the clean boundary (others may be as weak) by 13 Å of vacuum, with a dipole correction, and relaxed. The change in the work of separation is the guest's energy on the faces less that in its lowest form at the boundary (Rice and Wang's measure), so a positive one strengthens it and a negative one embrittles it. This is ideal brittle parting, with no plasticity, and it matters only as far as the guest gathers there. r²SCAN relaxed 3 of the potential's forms on the faces.", "lab_check": "Too few measurements could be compared to pass or fail our changes to cohesion in conducting compounds. r²SCAN had the right sign for 0 of 2 guests that mechanical tests find to strengthen NiAl's boundaries, or for 2 of 2 with the guest left where the cut finds it. No other compound was checked.", "doubts": ["Some of these results are doubtful; see the notes after them."], "with_the_guest_in_its_lowest_form_on_or_just_under_either_face": {"form": "in place of Si, 2.7 Å beneath the outermost plane of a face that ends in Ni and Si", "r²SCAN": {"site_without_the_guest": {"neighbours": "5 Ni at a mean 2.29 Å and 4 Si at a mean 2.71 Å", "Voronoi_volume_A3": 12.4}, "guest_off_that_site_A": 0.31, "guest_to_neighbours_A": {"Ni": [1.95, 2.05, 2.09, 2.19, 2.25], "Si": [2.3, 2.39, 2.52]}, "guest_Voronoi_volume_A3": 9.8, "largest_move_of_the_host_A": 0.63, "guest_Bader_charge_e": -0.19, "change_in_work_function_eV": -0.05, "segregation_energy_eV": -0.76}, "change_in_work_of_separation_eV_per_guest": {"r²SCAN": -0.6, "PBEsol": -0.58, "RPBE": -0.56}, "at_this_coverage": {"r²SCAN": {"J_m2": -0.1, "percent_of_the_clean_work": -2.7}}, "agreement": "The methods agree on the sign. In r²SCAN, PBEsol and RPBE it lowers the work of separation of the boundary. They span 0.04 eV, or 7% of the largest."}, "with_the_guest_left_where_that_cut_finds_it": "That cut misses the guest, which stays 1.8 Å under a face.", "notes_on_the_results": {"doubts": ["So its faces are metastable, and the value of a guest that disturbs them is unsure by up to about 1.3 eV."]}}, "structure": {"about": "The lowest form at the boundary, relaxed in r²SCAN, in Å, from the guest outwards. The boundary is normal to z.", "cell": [[6.689, 7.559, 0.0], [-6.689, 7.559, 0.0], [0.0, 0.0, 26.658]], "atoms": "B 0.00 0.00 0.00; Ni 0.00 0.08 -2.07; Ni -1.39 0.33 1.56; Ni 1.39 0.33 1.56; Ni 0.00 -2.13 -0.78; Ni -1.57 1.58 -0.66; Ni 1.58 1.58 -0.66; Si -1.63 -1.80 0.73; Si 1.64 -1.80 0.73; Si 0.00 -0.68 3.14; Si -1.67 -1.48 -2.32; Si 1.67 -1.49 -2.33; Si 0.00 3.21 -0.48; Si 3.29 0.12 0.15; Si -3.29 0.12 0.15; Si 1.65 2.66 1.50; Si -1.65 2.66 1.51; Ni 0.00 -3.31 1.55; Si -1.65 1.60 -2.92; Si 1.65 1.59 -2.93; Ni 3.33 0.10 -2.15; Ni -3.33 0.10 -2.15; Ni 3.34 -2.11 -0.80; Ni -3.34 -2.11 -0.80; Ni -1.93 -1.92 2.97; Ni 1.93 -1.92 2.97; Si 0.00 -0.92 -4.25; Si -3.27 0.03 2.97; Si 3.27 0.03 2.97; Si 0.00 -4.39 -0.50; Ni 1.92 1.87 3.66; Ni -1.92 1.87 3.66; Ni 0.00 4.30 1.57; Si -3.30 3.14 -0.54; Si 3.30 3.14 -0.54; Ni -1.68 -3.75 -2.11; Ni 1.68 -3.76 -2.11; Ni 1.66 3.82 -2.11; Ni -1.66 3.82 -2.11; Ni -0.01 1.32 -4.52; Si 0.00 3.14 3.54; Ni 3.34 -3.34 1.42; Ni -3.34 -3.34 1.42; Si 0.00 3.53 -3.69; Ni 0.00 0.47 5.12; Ni -5.00 1.60 -0.68; Ni 5.00 1.60 -0.68; Ni -1.66 -2.51 -4.43; Ni -5.10 0.34 1.63; Ni 5.10 0.34 1.63; Si -5.00 -1.82 0.75; Si 5.00 -1.82 0.75; Ni 1.67 -2.51 -4.47; Si -1.67 -4.91 1.51; Si 1.67 -4.91 1.51; Si 0.00 -4.03 -3.68; Ni 0.00 5.44 -0.79; Si -3.34 -0.93 -4.29; Si 3.34 -0.93 -4.29; Si 1.66 -1.15 5.15; Si -1.66 -1.15 5.15; Si 0.00 -4.48 3.53; Si 5.01 -1.47 -2.33; Si -5.01 -1.48 -2.35; Ni -3.32 1.33 -4.51; Ni 3.33 1.33 -4.51; Ni 4.72 -1.89 2.99; Ni -4.72 -1.89 2.99; Si -5.00 1.60 -2.95; Si 5.01 1.61 -2.95; Ni 1.66 -0.31 -5.84; Ni -1.67 -0.27 -5.84; Si 3.33 3.53 -3.68; Si -3.34 3.53 -3.68; Ni 3.33 0.42 5.21; Ni -3.33 0.42 5.21; Si -3.34 -3.77 3.62; Si 3.35 -3.77 3.62; Ni -4.73 1.85 3.67; Ni 4.74 1.85 3.67; Ni 1.54 -3.46 5.02; Ni -1.54 -3.46 5.03; Si 1.67 1.95 5.91; Si -1.67 1.95 5.91; Si 1.67 1.98 -6.10; Si -1.67 1.98 -6.15; Ni 1.55 4.11 5.03; Ni -1.55 4.11 5.03; Ni -1.67 5.05 -4.44; Ni 0.00 3.54 -5.96; Ni 1.68 5.05 -4.48; Ni 0.01 -4.02 -5.95; Si 0.00 -0.62 7.17; Si 5.02 -1.13 5.15; Si -5.02 -1.13 5.15; Si -1.67 -2.48 -6.66; Si 0.00 -0.58 -7.40; Si 1.67 -2.52 -6.78; Si 0.00 -7.47 0.04; Si 0.00 6.89 3.09; Si 0.00 -3.72 6.64; Ni 0.00 1.64 7.46; Si 0.00 3.85 6.64; Ni 3.34 3.54 -5.95; Ni -3.35 3.54 -5.95; Ni 0.00 -6.23 -4.52; Ni -5.01 -0.31 -5.84; Ni 5.01 -0.27 -5.85; Ni 0.00 -7.45 -2.19; Ni -1.68 -2.18 7.36; Ni 1.68 -2.18 7.36; Si 0.00 6.63 -4.30; Si -3.34 -0.61 7.20; Si 3.34 -0.61 7.20; Si 3.33 -0.58 -7.40; Si -3.34 -0.58 -7.40; Si 3.34 -3.69 6.52; Si -3.34 -3.69 6.52; Ni 1.67 0.93 -8.08; Si 1.68 -5.63 5.91; Si -1.68 -5.63 5.91; Ni 3.34 1.67 7.47; Ni -3.34 1.67 7.47; Ni -1.67 0.89 -8.21; Si 1.68 -5.58 -6.09; Si -1.68 -5.58 -6.15; Si -0.01 2.50 -8.16; Si -1.67 5.08 -6.67; Si 1.67 5.05 -6.79; Ni -0.13 -2.74 -8.28; Ni 0.00 -7.09 5.09; Ni -1.67 0.03 8.79; Ni 1.67 0.03 8.79; Si -3.34 2.50 -8.16; Si 3.35 2.50 -8.16; Ni -1.68 5.38 7.36; Ni 1.68 5.38 7.36; Ni -3.22 -2.74 -8.29; Ni 3.47 -2.74 -8.29; Si -1.67 2.30 9.01; Si 1.67 2.29 9.03; Ni 0.00 -5.93 7.46; Ni -5.02 0.93 -8.08; Ni -0.13 4.81 -8.28; Si -0.01 -5.06 -8.16; Ni 0.00 -3.68 8.87; Ni 0.26 -0.50 -9.64; Ni 5.02 0.89 -8.21; Ni 0.00 3.88 8.87; Si 0.00 6.94 7.15; Si -1.67 -2.17 9.63; Si 1.68 -2.18 9.63; Si -1.67 -1.75 -9.78; Ni 5.02 0.03 8.79; Si 1.67 -2.42 -9.68; Ni -5.02 0.03 8.79; Ni 3.08 -0.50 -9.64; Ni 3.34 -3.68 8.84; Ni -3.35 -3.68 8.84; Si 0.00 6.98 -7.40; Ni -3.61 -0.50 -9.64; Si 0.00 -0.25 10.37; Si 1.67 1.36 -10.29; Si -1.67 2.03 -10.19; Si -1.67 -5.26 9.01; Si 1.67 -5.27 9.02; Ni 0.26 3.28 -10.33; Si 3.34 -0.24 10.36; Si -3.35 -0.24 10.36; Si 1.67 5.14 -9.68; Si 5.02 -1.75 -9.78; Si -1.68 5.39 9.63; Si 1.68 5.38 9.63; Ni 0.26 -4.28 -10.33; Ni 3.08 3.28 -10.33; Ni -1.67 1.26 11.12; Si 0.00 2.85 10.98; Ni 1.67 1.26 11.16; Ni -3.61 3.28 -10.33; Ni 0.00 -2.45 11.21; Si -5.02 1.36 -10.29; Si -1.67 -5.53 -10.19; Ni -0.13 1.03 -11.68; Si -3.34 2.85 10.97; Si 3.34 2.85 10.97; Si -0.01 -1.28 -11.81; Ni -3.34 -2.45 11.20; Ni 3.35 -2.45 11.20; Si 0.00 -4.71 10.98; Ni 0.26 7.06 -9.64; Ni -3.22 1.03 -11.68; Ni -1.67 -2.89 -11.76; Ni 3.47 1.04 -11.68; Ni 5.02 1.26 11.12; Ni -5.01 1.26 11.16; Ni 0.00 5.11 11.21; Si -3.34 -1.28 -11.81; Si 3.35 -1.28 -11.81; Ni 1.67 -2.85 -11.89; Ni 0.00 -0.24 12.64; Si 0.00 7.31 10.37; Ni -1.67 4.67 -11.76; Ni 1.67 4.71 -11.89; Si 0.00 3.20 -12.57; Si 1.67 -1.80 12.78; Si -1.67 -1.80 12.84; Ni 3.34 -0.24 12.64; Ni -3.35 -0.24 12.64; Ni 1.67 3.47 12.53; Ni -1.67 3.51 12.54; Ni -1.67 -4.05 12.53; Ni 1.67 -4.09 12.53; Si 0.00 -4.36 -12.57; Si 1.67 1.26 -13.18; Si -0.01 6.28 -11.81; Ni -0.13 -6.52 -11.68; Si 3.34 3.20 -12.57; Si -3.35 3.20 -12.57; Si -1.67 1.30 -13.30; Si -5.02 -1.80 12.78; Si 5.02 -1.80 12.84; Si -5.02 1.26 -13.18; Si 5.02 1.30 -13.30; Ni 0.00 7.32 12.64"}, "run_times": ["relaxations with the learned potential PET-MAD, which propose the guest's sites, 3 runs (96 to 224 atoms): 149 to 374 s each on 16 vCPUs (AMD EPYC, Intel Xeon).", "r²SCAN relaxation, 2 runs (96 atoms): 98 to 144 s each on 8 vCPUs (AMD EPYC).", "r²SCAN single point, with a search for lower electronic states, in the DFT code, 2 runs (96 atoms): 328 to 336 s each on 8 vCPUs (AMD EPYC).", "PBEsol stresses of the perfect crystal, for its lattice, in the DFT code (8 atoms): 54 s on 16 vCPUs (AMD EPYC).", "PBEsol single point, with a search for lower electronic states, in the DFT code, 2 runs (96 atoms): 165 to 205 s each on 8 vCPUs (AMD EPYC).", "RPBE stresses of the perfect crystal, for its lattice, in the DFT code (8 atoms): 49 s on 16 vCPUs (AMD EPYC).", "RPBE single point, with a search for lower electronic states, in the DFT code, 2 runs (96 atoms): 156 to 204 s each on 8 vCPUs (AMD EPYC).", "r²SCAN relaxation, 7 runs (224 atoms): 14 to 35 s each on one H200.", "r²SCAN relaxation, 8 runs (224 atoms): 189 to 624 s each on 16 vCPUs (AMD EPYC, Intel Xeon).", "r²SCAN single point, with a search for lower electronic states, in the DFT code, 4 runs (224 atoms): 51 to 95 s each on one H200.", "r²SCAN single point, with a search for lower electronic states, in the DFT code, 6 runs (224 atoms): 817 to 1,210 s each on 32 vCPUs (AMD EPYC, Intel Xeon).", "PBEsol single point, with a search for lower electronic states, in the DFT code, 3 runs (224 atoms): 33 to 35 s each on one H200.", "PBEsol single point, with a search for lower electronic states, in the DFT code, 2 runs (224 atoms): 30 to 38 s each on one H100.", "RPBE single point, with a search for lower electronic states, in the DFT code, 5 runs (224 atoms): 33 to 42 s each on one H200.", "r²SCAN relaxation (224 atoms): 20 s on one H100."]}